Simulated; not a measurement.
{"material": "amorphous Hf₀.₇Ti₀.₃O₁.₄₅N₀.₃₆ on monolayer WSe₂", "family": "amorphous insulators on monolayer channels", "design": {"channel": "WSe2", "host": "Hf", "guest": "Ti", "share": 0.3, "nitrogen": 0.2}, "what": "one cell of amorphous Hf₀.₇Ti₀.₃O₁.₄₅N₀.₃₆", "formula": "Hf26Ti11N14O53", "method": "Quenched from the melt with the learned potential PET-MAD, which also gave the vibrations, and relaxed with its cell in r²SCAN (our DFT code). The gap with vibrations is from one snapshot, so its difference from the gap at rest is noisy. A gap is at Γ. It passes over one filled level for every 20 anions, and up to as many empty ones that are spread over fewer than ten atoms. The optical permittivity is from r²SCAN in VASP.", "check_against_measurements": {"summary": "This method failed its check, against 20 barriers for holes by photoemission on MoS₂ and WS₂ of one or more layers. A change of insulator was 1.31 eV off (root mean square), where 0.5 was allowed and predicting no change gives 1.28. The values were 1.0 eV off, and the worst, one each of TiO₂ and ZnO, 2.5 eV. Three changes of channel on silica were 0.95 eV off, against 0.57. Six conduction edges by internal photoemission were from 0.4 eV too low to 1.4 eV too high. These figures are from before hydrogen was tethered to the anions in the melt. The channel's gap, which the barrier for electrons subtracts, is unchecked, as are the density, the permittivity and the bonds.", "properties": {}}, "caveats": ["By our own rule, a cell is partly crystallised if its cations' strongest Bragg peak is over half a perfect crystal's. Glassy ones have 0.15 to 0.4 of it, and some lie between.", "The hybrid's gaps of these glasses can miss those of real films by about 2 eV either way. Silica's is 9.9 eV against a measured 8.9 (Afanas'ev and Stesmans, 2000)."], "quench_ps": 13.8, "partly_crystallised": false, "density_g_cm3": 7.485, "optical_permittivity_zz": 4.932, "gap_ev": {"r2scan": 2.858, "hse06": 3.846, "dielectric_dependent_pbe0": 4.205, "dielectric_dependent_pbe0_with_vibrations": 4.259}, "cations": {"Hf": {"anions_around": 6.308, "median_bond_angstrom": 2.134}, "Ti": {"anions_around": 5.364, "median_bond_angstrom": 1.937}}, "largest_force_left_ev_angstrom": 0.025, "structure_from_learned_potential": {"lattice_angstrom": [[11.125, 0.0, 0.0], [0.0, 11.125, 0.0], [0.0, 0.0, 11.125]], "sites_fractional": [["Hf", 0.6046, 0.8354, 0.9858], ["Hf", 0.3402, 0.2684, 0.5733], ["O", 0.5226, 0.7067, 0.0947], ["O", 0.9101, 0.5823, 0.2884], ["O", 0.8197, 0.1095, 0.6691], ["O", 0.3297, 0.3626, 0.7419], ["N", 0.9756, 0.6977, 0.7015], ["Hf", 0.0049, 0.5226, 0.4383], ["O", 0.9066, 0.3647, 0.3724], ["Ti", 0.6369, 0.9156, 0.4185], ["Hf", 0.1247, 0.7481, 0.5703], ["O", 0.7424, 0.7361, 0.2305], ["Ti", 0.3473, 0.6106, 0.1026], ["Ti", 0.1092, 0.0128, 0.9305], ["Hf", 0.4436, 0.0358, 0.8539], ["Hf", 0.3012, 0.2854, 0.0869], ["O", 0.8328, 0.4858, 0.9362], ["O", 0.4907, 0.2325, 0.181], ["O", 0.0478, 0.0478, 0.079], ["N", 0.7631, 0.7464, 0.9456], ["O", 0.6013, 0.9944, 0.5557], ["Hf", 0.171, 0.2866, 0.8061], ["Hf", 0.3508, 0.803, 0.3286], ["O", 0.0231, 0.2065, 0.251], ["Ti", 0.7553, 0.3457, 0.8972], ["O", 0.4013, 0.4466, 0.0667], ["N", 0.5329, 0.7928, 0.37], ["Ti", 0.3405, 0.9703, 0.114], ["O", 0.2784, 0.1154, 0.1578], ["O", 0.9014, 0.9335, 0.305], ["O", 0.7011, 0.3102, 0.2632], ["O", 0.7277, 0.2469, 0.4822], ["O", 0.9559, 0.718, 0.4721], ["O", 0.2659, 0.8504, 0.4791], ["Hf", 0.1245, 0.7295, 0.0601], ["O", 0.0513, 0.1225, 0.8211], ["Hf", 0.4977, 0.3226, 0.8032], ["Hf", 0.5773, 0.6491, 0.2604], ["O", 0.7339, 0.6284, 0.6636], ["O", 0.4497, 0.8428, 0.8855], ["N", 0.3968, 0.4181, 0.4827], ["N", 0.9608, 0.7736, 0.1404], ["Ti", 0.1359, 0.2435, 0.3671], ["Hf", 0.6381, 0.1616, 0.6083], ["O", 0.7041, 0.5253, 0.1433], ["O", 0.6557, 0.2144, 0.7975], ["O", 0.9908, 0.6386, 0.942], ["Hf", 0.8474, 0.1858, 0.3497], ["O", 0.5, 0.0022, 0.0516], ["O", 0.0699, 0.4205, 0.7718], ["O", 0.4596, 0.1662, 0.6909], ["O", 0.9094, 0.4935, 0.5857], ["O", 0.9799, 0.1561, 0.4676], ["Hf", 0.2836, 0.4887, 0.3664], ["O", 0.5926, 0.3714, 0.6268], ["Hf", 0.572, 0.37, 0.4227], ["Hf", 0.7835, 0.0683, 0.8368], ["O", 0.5303, 0.4655, 0.2747], ["N", 0.183, 0.1827, 0.6508], ["N", 0.1679, 0.6128, 0.4497], ["Hf", 0.8393, 0.6377, 0.0629], ["O", 0.7664, 0.8217, 0.4624], ["N", 0.1478, 0.2802, 0.9934], ["Hf", 0.9353, 0.5257, 0.7796], ["O", 0.6248, 0.9861, 0.8519], ["O", 0.9106, 0.39, 0.1298], ["O", 0.4124, 0.2157, 0.9253], ["O", 0.5949, 0.4233, 0.9173], ["O", 0.4939, 0.2005, 0.4595], ["Hf", 0.3833, 0.1528, 0.3141], ["Ti", 0.8356, 0.7542, 0.6108], ["Hf", 0.6431, 0.1103, 0.1482], ["Ti", 0.2833, 0.8039, 0.8375], ["O", 0.413, 0.9785, 0.279], ["N", 0.3771, 0.6284, 0.271], ["O", 0.244, 0.7261, 0.7058], ["O", 0.8217, 0.8745, 0.7205], ["N", 0.0816, 0.9403, 0.6052], ["N", 0.1139, 0.8471, 0.9004], ["O", 0.6691, 0.2495, 0.0341], ["O", 0.8334, 0.1315, 0.1649], ["O", 0.801, 0.3921, 0.742], ["Hf", 0.5775, 0.389, 0.1107], ["Hf", 0.2479, 0.0027, 0.58], ["Hf", 0.9293, 0.7989, 0.8543], ["Ti", 0.8791, 0.7695, 0.32], ["N", 0.2603, 0.3186, 0.2665], ["O", 0.19, 0.5776, 0.135], ["O", 0.1333, 0.382, 0.4557], ["O", 0.6752, 0.0558, 0.3212], ["N", 0.2635, 0.8271, 0.1559], ["O", 0.8645, 0.2172, 0.9268], ["Hf", 0.8957, 0.9515, 0.1262], ["Hf", 0.0083, 0.1005, 0.6341], ["N", 0.2548, 0.1374, 0.4396], ["O", 0.7154, 0.9529, 0.0827], ["Hf", 0.9867, 0.2358, 0.0751], ["O", 0.905, 0.9677, 0.9274], ["Ti", 0.8213, 0.4374, 0.2535], ["Ti", 0.7378, 0.4778, 0.6019], ["O", 0.3334, 0.9579, 0.7311], ["O", 0.6983, 0.5042, 0.4407], ["O", 0.2866, 0.6826, 0.9537], ["O", 0.2799, 0.0088, 0.9502]]}, "structure_after_r2scan": {"lattice_angstrom": [[10.979, -0.2, 0.028], [-0.2, 10.935, -0.015], [0.028, -0.015, 11.482]], "sites_fractional": [["Hf", 0.604, 0.8274, 0.9778], ["Hf", 0.3492, 0.2819, 0.5712], ["O", 0.5209, 0.7073, 0.0927], ["O", 0.9066, 0.602, 0.3006], ["O", 0.8201, 0.1157, 0.6668], ["O", 0.3394, 0.3716, 0.7375], ["N", 0.9754, 0.7017, 0.704], ["Hf", 0.0073, 0.5348, 0.4373], ["O", 0.9114, 0.3767, 0.3676], ["Ti", 0.6288, 0.9062, 0.4143], ["Hf", 0.1303, 0.7608, 0.5714], ["O", 0.7236, 0.7661, 0.2674], ["Ti", 0.3415, 0.6015, 0.0964], ["Ti", 0.1082, 0.0172, 0.9348], ["Hf", 0.4407, 0.0335, 0.8631], ["Hf", 0.2995, 0.2762, 0.0893], ["O", 0.8436, 0.4664, 0.9299], ["O", 0.4928, 0.2276, 0.1821], ["O", 0.0431, 0.051, 0.0796], ["N", 0.7548, 0.7305, 0.9318], ["O", 0.5963, 0.9949, 0.5452], ["Hf", 0.1842, 0.2837, 0.8097], ["Hf", 0.3232, 0.7895, 0.3361], ["O", 0.0215, 0.2153, 0.25], ["Ti", 0.7535, 0.3285, 0.8948], ["O", 0.4049, 0.4407, 0.0687], ["N", 0.5105, 0.7863, 0.3781], ["Ti", 0.3349, 0.964, 0.1222], ["O", 0.2724, 0.1105, 0.169], ["O", 0.9231, 0.9224, 0.2993], ["O", 0.7069, 0.3179, 0.2644], ["O", 0.7298, 0.2475, 0.4785], ["O", 0.9572, 0.7207, 0.487], ["O", 0.2741, 0.8658, 0.4921], ["Hf", 0.1223, 0.7224, 0.0518], ["O", 0.0597, 0.1165, 0.8165], ["Hf", 0.5014, 0.3232, 0.7992], ["Hf", 0.5663, 0.6562, 0.2568], ["O", 0.7345, 0.6278, 0.6626], ["O", 0.4449, 0.84, 0.8842], ["N", 0.4052, 0.4307, 0.4785], ["N", 0.9492, 0.7655, 0.1033], ["Ti", 0.1375, 0.2488, 0.3652], ["Hf", 0.6395, 0.1612, 0.6055], ["O", 0.7071, 0.5364, 0.1452], ["O", 0.6539, 0.208, 0.7976], ["O", 0.996, 0.6284, 0.9247], ["Hf", 0.848, 0.194, 0.3465], ["O", 0.4966, 0.9988, 0.053], ["O", 0.079, 0.4134, 0.7737], ["O", 0.4565, 0.1634, 0.6866], ["O", 0.9194, 0.4913, 0.5858], ["O", 0.9783, 0.1608, 0.4636], ["Hf", 0.2888, 0.4896, 0.3635], ["O", 0.5919, 0.3653, 0.6258], ["Hf", 0.5799, 0.3741, 0.4182], ["Hf", 0.7895, 0.0548, 0.8283], ["O", 0.5345, 0.4669, 0.274], ["N", 0.1857, 0.1942, 0.6491], ["N", 0.1783, 0.6391, 0.43], ["Hf", 0.8391, 0.6203, 0.0371], ["O", 0.7684, 0.8318, 0.479], ["N", 0.1471, 0.2743, 0.9944], ["Hf", 0.9447, 0.5184, 0.7746], ["O", 0.6251, 0.9831, 0.8575], ["O", 0.9162, 0.403, 0.1326], ["O", 0.4031, 0.2188, 0.9174], ["O", 0.5979, 0.4156, 0.9206], ["O", 0.4936, 0.2056, 0.4592], ["Hf", 0.3829, 0.148, 0.3181], ["Ti", 0.8388, 0.7588, 0.6219], ["Hf", 0.6416, 0.0994, 0.1464], ["Ti", 0.2785, 0.7955, 0.8342], ["O", 0.4003, 0.9703, 0.2822], ["N", 0.3718, 0.6256, 0.2579], ["O", 0.2411, 0.7186, 0.7026], ["O", 0.8261, 0.8844, 0.7314], ["N", 0.0853, 0.9495, 0.6049], ["N", 0.1189, 0.8475, 0.8997], ["O", 0.6734, 0.2478, 0.04], ["O", 0.8316, 0.1268, 0.1694], ["O", 0.8005, 0.3896, 0.7402], ["Hf", 0.5812, 0.387, 0.112], ["Hf", 0.2577, 0.0162, 0.5913], ["Hf", 0.9314, 0.7972, 0.858], ["Ti", 0.8648, 0.7768, 0.3481], ["N", 0.2659, 0.3184, 0.267], ["O", 0.1825, 0.5648, 0.123], ["O", 0.1357, 0.3962, 0.4455], ["O", 0.6656, 0.0477, 0.315], ["N", 0.2481, 0.8209, 0.1602], ["O", 0.8651, 0.2066, 0.9278], ["Hf", 0.8948, 0.9409, 0.1252], ["Hf", 0.0106, 0.1106, 0.6273], ["N", 0.2542, 0.1477, 0.4436], ["O", 0.7133, 0.9408, 0.0817], ["Hf", 0.983, 0.2381, 0.0782], ["O", 0.9066, 0.9652, 0.9317], ["Ti", 0.8268, 0.451, 0.2525], ["Ti", 0.7431, 0.4744, 0.605], ["O", 0.3204, 0.9609, 0.7474], ["O", 0.7073, 0.5053, 0.4495], ["O", 0.2836, 0.6761, 0.9509], ["O", 0.2796, 0.0131, 0.9651]]}, "run_times": ["r²SCAN and HSE06 on the channel in our DFT code, 2 runs (3 to 12 atoms): 24 to 45 s each on 16 vCPUs (AMD EPYC, Intel Xeon).", "melt, quench and vibrations of the glass with PET-MAD, 6 runs (104 atoms): 2,166 to 2,610 s each on 4 vCPUs (AMD EPYC).", "r²SCAN relaxation of the glass in our DFT code, 6 runs (104 atoms): 320 to 1,186 s each on 16 vCPUs (AMD EPYC, Intel Xeon).", "levels of the glass in our DFT code, once with HSE06 and twice with dielectric-dependent PBE0, 6 runs (104 atoms): 427 to 773 s each on 16 vCPUs (AMD EPYC, Intel Xeon).", "melt and quench of the film with PET-MAD, 16 runs (133 atoms): 2,144 to 3,457 s each on 4 vCPUs (AMD EPYC).", "relaxation of the sheet on the film with PET-MAD and D3, 16 runs (169 atoms): 366 to 717 s each on 4 vCPUs (AMD EPYC).", "r²SCAN+rVV10 relaxation of the stack in our DFT code, 16 runs (169 atoms): 132 to 255 s each on 16 vCPUs (AMD EPYC, Intel Xeon)."]}